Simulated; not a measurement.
{"formula": "BaCuP2O7", "space_group": "P-1", "property": "band gap and magnetic moments under pressure", "method": {"name": "r²SCAN, from cells of slightly less and more volume with the shape and atoms relaxed, at 0 K", "program": "dft", "known_error": "In our tests of r²SCAN on nine mostly stiff crystals without moments, the gap's dE/d ln V was on average 1.0 eV from the measured one and its dE/dP 7 meV per GPa, though a soft crystal's error per GPa can be many times that, and those tests say nothing of a magnet's slopes."}, "notes": ["The remaining notes are on the crystal's structure and ground state.", "r²SCAN can choose the wrong magnetic order, or give one to a crystal that really has none."], "caution": "Some of these results are doubtful; see the notes after them.", "structure": {"cell": {"a": 5.225, "b": 7.424, "c": 7.598, "alpha": 76.93, "beta": 91.38, "gamma": 84.25}, "sites": [["Ba", "2i", 0.3056, 0.2764, 0.0732], ["Cu", "2i", 0.3197, 0.1442, 0.5982], ["P", "2i", 0.2115, 0.6885, 0.5981], ["P", "2i", 0.1894, 0.7661, 0.217], ["O", "2i", -0.0719, 0.8811, 0.2111], ["O", "2i", -0.0632, 0.781, 0.6012], ["O", "2i", 0.2818, 0.5234, 0.75], ["O", "2i", 0.2261, 0.6205, 0.4103], ["O", "2i", 0.2015, 0.6563, 0.0726], ["O", "2i", 0.4128, 0.888, 0.2051], ["O", "2i", 0.4091, 0.8325, 0.5837]], "relaxed_in": "r²SCAN", "starting_structure": "a calculated one from the Open Quantum Materials Database"}, "values": {"gap_slope_with_pressure_meV_per_GPa": 10.7, "gap_slope_with_log_volume_eV": -0.6, "least_direct_gap_slope_with_log_volume_eV": -0.51, "log_moment_slope_with_log_volume": 0.09, "hydrostatic_bulk_modulus_GPa": 56.6}, "ground_state": {"method": "r²SCAN", "program": "dft", "energy_above_hull_meV_per_atom": 0, "band_gap_eV": 1.83, "magnetic_order": "antiferromagnetic"}, "notes_on_the_results": {"notes": ["With 2% less and more volume (steps of 0.02 in ln V), and the shape and atoms relaxed, in the same magnetic order, the pressure changes by +1.21 and −1.05 GPa, which is a bulk modulus of 56.6 GPa. Each 1% of volume changes a by 0.10%, b by 0.68% and c by 0.26%, and the angles too.", "The r²SCAN gap changes by +9 meV when squeezed and by −15 meV when stretched, so dE/d ln V is −0.60 eV and dE/dP is 10.7 meV per GPa. The two sides differ, so that slope is rough.", "The least direct gap changes by +9 meV when squeezed and by −11 meV when stretched, so its dE/d ln V is −0.51 eV and its dE/dP is 9.0 meV per GPa.", "The integral of the spin density's size, which is 0.10 μB per atom, changes by −0.19% when squeezed and by +0.17% when stretched, so d ln m/d ln V is 0.09.", "A slope of under 1 eV in the volume is within the method's error, so even its sign is unsure.", "The remaining notes are on the crystal's structure and ground state.", "The crystal's relaxation moved far from the starting structure.", "Without a U, the gap in r²SCAN of a compound with moments on an open d shell can be several times too narrow."]}, "run_times": {"this_property": ["r²SCAN relaxation in a fixed cell, 11 runs (44 atoms, 80 k-points, spin-polarised): from 85 s (2 steps) to 3.1 min (6 steps) on 16 vCPUs, summing to 25 min.", "r²SCAN single point with band energies, 3 runs (44 atoms, 80 k-points, spin-polarised): from 86 s (bands at 65 k-points) to 1.9 min (bands at 66 k-points) on 16 vCPUs (AMD EPYC), summing to 5.0 min.", "Together these used 8.0 vCPU-hours."]}}